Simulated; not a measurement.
{"material": "amorphous Al₅₁Si₂₅Zr₂₄ oxide", "nominal_atomic_percent": {"Al": 18.58, "O": 63.57, "Si": 9.11, "Zr": 8.74}, "how_its_cells_were_made": "The learned potential PET-MAD-S 1.6 cooled 6 melts of about 99 atoms (starting temperature 3300 to 4300 K) at 73 to 95 K/ps, with its pressure corrected to DFT's, to 45% of their starting temperature, and then to 300 K in a few ps. VASP, in r²SCAN+rVV10 without spin, then relaxed each glass's atoms and volume at 0 K. Springs kept the hot anions from pairing. So fast a quench leaves more disorder than a real glass has, and the composition may really crystallise or unmix.", "cell": "Number 1 of 6. One cell's values scatter about the glass's.", "atoms_in_the_cell": {"Al": 18, "O": 63, "Si": 9, "Zr": 9}, "structure": {"method": "A learned potential's quench, last relaxed in r²SCAN+rVV10 by our DFT code.", "cubic_cell_side_angstrom": 10.586, "positions_angstrom": {"Al": [[1.0, 1.93, 6.66], [10.06, 10.44, 8.69], [4.37, 9.15, 8.51], [5.19, 0.33, 2.0], [8.34, 6.79, 7.29], [7.86, 1.85, 3.07], [4.79, 5.42, 6.11], [7.42, 10.11, 0.76], [2.15, 4.51, 8.08], [0.77, 1.91, 9.84], [9.12, 7.67, 1.77], [7.05, 4.37, 8.29], [3.25, 8.05, 5.75], [10.36, 0.06, 4.68], [2.23, 4.47, 5.25], [7.71, 4.53, 5.24], [6.41, 7.58, 5.27], [7.98, 6.02, 10.49]], "O": [[5.83, 10.16, 8.34], [7.98, 3.75, 6.96], [2.05, 0.84, 5.77], [10.55, 9.38, 5.83], [10.0, 7.26, 3.19], [6.37, 7.09, 3.6], [3.58, 10.23, 9.68], [9.6, 6.89, 0.21], [9.96, 0.68, 10.23], [4.61, 7.24, 1.68], [1.97, 6.0, 1.04], [10.2, 5.03, 2.1], [1.26, 3.64, 6.63], [10.18, 1.52, 5.72], [9.04, 9.36, 1.49], [3.51, 10.28, 1.83], [6.52, 1.05, 6.11], [6.07, 5.53, 10.24], [0.21, 8.84, 8.45], [7.37, 6.22, 5.94], [6.21, 9.28, 1.86], [6.49, 2.94, 9.2], [9.2, 5.03, 4.52], [1.79, 8.77, 0.38], [4.37, 4.55, 1.73], [8.22, 4.33, 0.55], [5.87, 4.32, 5.19], [9.47, 2.58, 2.35], [3.2, 5.01, 6.69], [6.61, 3.27, 2.49], [8.94, 0.43, 3.73], [7.42, 8.27, 7.44], [7.91, 2.79, 4.62], [4.63, 7.53, 8.99], [3.98, 1.47, 7.48], [3.64, 9.5, 6.88], [1.86, 7.65, 6.67], [3.77, 5.38, 4.25], [6.34, 0.76, 3.43], [1.98, 3.01, 2.12], [4.39, 1.89, 2.54], [1.24, 5.48, 4.13], [7.77, 9.31, 9.83], [7.43, 7.07, 1.31], [3.55, 5.12, 9.43], [4.33, 0.37, 4.91], [9.95, 6.97, 6.81], [0.13, 3.33, 0.17], [4.24, 2.72, 10.56], [1.68, 0.89, 0.49], [3.05, 2.99, 4.55], [1.13, 5.76, 8.84], [2.95, 8.09, 4.04], [2.02, 3.12, 9.24], [0.57, 1.19, 8.19], [8.49, 0.13, 7.8], [5.85, 0.64, 0.35], [5.57, 5.27, 7.79], [4.8, 7.19, 5.98], [0.86, 0.28, 3.25], [7.97, 1.04, 1.42], [6.42, 9.27, 5.1], [8.1, 5.76, 8.73]], "Si": [[0.37, 8.2, 6.86], [4.88, 5.96, 9.15], [2.63, 10.14, 0.45], [9.62, 3.79, 1.29], [7.37, 9.6, 8.31], [6.08, 7.66, 2.15], [3.51, 0.47, 6.32], [10.28, 5.7, 3.59], [5.98, 0.16, 4.89]], "Zr": [[5.97, 3.65, 0.67], [3.06, 6.62, 2.79], [4.8, 3.67, 3.55], [0.91, 7.1, 10.15], [5.01, 1.46, 9.25], [2.53, 4.02, 0.49], [2.54, 1.49, 3.21], [9.97, 0.55, 1.74], [8.28, 1.87, 6.31]]}}, "density": {"method": "The volume that VASP's r²SCAN+rVV10 gave after the learned potential's quench.", "known_error": "It was 4% from the measured density (root mean square) in 45 oxide glasses and dense films.", "g_per_cm3": 3.59}, "thermal_conductivity": {"method": "Calculated by the harmonic theory of Allen and Feldman, in r²SCAN+rVV10 without spin, by our plane-wave PAW DFT code. That relaxed the cell's atoms again at its volume, to 0.003 eV/Å, and found its force constants by perturbation theory, at 500 eV and Γ. They were interpolated to 4×4×4 wavevectors, with the long-ranged forces of the Born charges. A mode's diffusivity sums its couplings to the others by the heat flux, and we gave that sum's delta function a Gaussian's standard deviation of 1.4 meV, which is four spacings of the lower half of the modes. The modes have Bose–Einstein statistics, and the structure is frozen at every temperature. Anharmonicity, the long free paths of sound waves, any electrons' heat and a film's interfaces are left out.", "known_error": "It usually reads low, and it failed its check on films. For about 55 bulk oxide glasses at room temperature, it gave a median 0.8 of the measured value, and 0.65 to 1.1 for eight in ten. About a quarter of those were measured as diffusivities, which we multiplied by our own heat capacities. For 19 oxide and nitride films the median was 0.8 too, but that range was 0.5 to 1.6, and it predicted the changes between one laboratory's films no better than assuming none. In–Zn and In–Ga–Zn oxides read 0.45 to 0.75, and no oxide of Hf or Zr could be checked. Other temperatures are nearly unchecked, and the cold values can be much lower still, as Si₃N₄'s was at 100 K.", "at_300_k_w_per_m_k": 1.03, "along_x_y_and_z_at_300_k_w_per_m_k": [1.01, 1.01, 1.05], "by_temperature_w_per_m_k": {"100 K": 0.439, "150 K": 0.656, "200 K": 0.819, "250 K": 0.938, "300 K": 1.03, "400 K": 1.14, "500 K": 1.21, "600 K": 1.25}}, "dielectric_response": {"method": "Perturbation theory in r²SCAN+rVV10 by our DFT code, on a shifted 2×2×2 mesh, with the ions' part from the harmonic modes at Γ. One soft mode can dominate that part in a cell.", "known_error": "These weren't themselves checked against measurements. In 356 oxide cells both constants were a median 2% above those of a method in VASP, whose static constant erred by about 25% against measured oxides. That one was 1.6 to 1.8 times too high for five of nine films with much La or Zr, and only 0.4 to 0.6 of the four highest measured constants, those of Nb₂O₅, SrTa₂O₆, LaLuO₃ and a bismuth borate.", "electronic_dielectric_constant": 3.11, "static_dielectric_constant": 11.1, "mean_born_charges_e": {"Al": 2.91, "O": -1.95, "Si": 3.31, "Zr": 4.52}}, "run_times": ["r²SCAN+rVV10 relaxation, perturbation theory with a field and Allen–Feldman sums in our DFT code (99 atoms): 449 s on 16 vCPUs (AMD EPYC)."]}